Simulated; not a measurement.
{"material": "amorphous SiO₂/largely crystalline HfO₂ with an oxide layer of 50% Nb and 50% Y", "family": "dipole layers between amorphous silica and largely crystalline hafnia", "design": {"dopant": "Nb", "codopant": "Y", "share": 50}, "added_cations_1e14_per_cm2": {"Nb": 3.63, "Y": 3.63}, "method": "Learned potentials made this structure. NEP89 quenched the two films, and PET-MAD relaxed them, and then, with every mass set to 25 u, melted the middle of the stack at 5000 K, held it at 3200 K for 4.5 ps, cooled it to 1400 K in 9 ps and then to 100 K, and relaxed it. r²SCAN at 500 eV (PAW, Γ point, dipole correction) then relaxed it for up to 12 steps, towards 0.12 eV/Å. Atoms tagged 0 stayed where the potentials put them, and those tagged 2 moved as one body. The undoped stacks' and crystalline oxides' values were calculated beforehand in the DFT code, with the same PAW files. A threshold shift is the vacuum step of a blank, which is the same stack with a layer of HfO₂, less this stack's.", "check_against_measurements": "This method missed its check: for six elements, differences between mean shifts were 0.32 V off, where 0.25 was allowed and predicting no change gives 0.44. That supports a large change's direction, and not its size. The other quantities are unchecked. No measured shift was compared for Nb. Measured with Y alone, in other stacks: −0.14 V for 0.1 nm of its oxide, and −0.22 V for 0.7 nm (Zheng et al., IEEE Transactions on Electron Devices, 2022).", "limits": "There is no silicon channel, gate metal or fixed charge, and the layer was put at the interface by hand. The potentials have no explicit long-range electrostatics. PET-MAD's energies favour large dipoles more than r²SCAN's do, so it probably exaggerates differences between layers. The slab's free faces can set its gap. The melt's height is fixed by an assumed volume for each oxide, which the added thickness mostly repeats.", "note": "This is one small glass. Its step scatters from glass to glass by 0.6 to 1.2 V, depending on the layer, so only the mean of many is a prediction. A state's shares are as the DFT code divides it among the atoms, and another division would give other shares.", "zero_of_the_shifts": "The blank only adds HfO₂ to HfO₂, which should shift nothing, yet its vacuum step lies 0.26 ± 0.05 V from that of the stack with no layer, for an unknown cause. So the zero of these shifts is unsure by about that much, and those from the blank were mostly more negative than the measured ones. This layer's mean shift is negative from the blank and positive from the stack with no layer, so the calculation doesn't show which way it moves a threshold.", "threshold_shift_of_all_cells_V": {"mean": -0.158, "standard_error": 0.061, "cells": 126, "mean_from_the_stack_with_no_layer": 0.104}, "r2SCAN": {"vacuum_step_hafnia_less_silica_eV": -1.136, "slab_gap_eV": 3.626, "highest_filled_state_shares": {"Si": 0.0, "O": 0.95, "Hf": 0.04, "Nb": 0.0, "Y": 0.01}, "lowest_empty_state_shares": {"Si": 0.0, "O": 0.36, "Hf": 0.1, "Nb": 0.52, "Y": 0.02}, "threshold_shift_V": -0.372, "largest_force_left_eV_per_angstrom": 0.114, "dopants": {"Nb": {"effective_coordination_number": 4.65, "oxygen_bond_angstrom": 1.908, "share_of_its_oxygens_on_Si": 0.17, "share_of_its_oxygens_on_Hf": 0.72}, "Y": {"effective_coordination_number": 5.24, "oxygen_bond_angstrom": 2.262, "share_of_its_oxygens_on_Si": 0.44, "share_of_its_oxygens_on_Hf": 0.5}}, "Si_O_Si_bridges": 43, "oxygens_on_one_Si": 10, "O_O_bonds": 0}, "structure_from_the_learned_potentials": {"cell_angstrom": [10.5, 10.5, 30.0], "elements": "Si O O O O O O Si O Si O O Si O Si Si O O O O O O O Si O Si Si Si O Si O O Si O Si O O O Si Si O O O O O O Si Si O O O O O O Si Si O O O O O Si Si O O O O Si O Si O Si O Hf Hf O Hf Hf Hf O O Hf Hf O O Hf Hf O Hf O O O O O O O Hf O Hf Hf O O O Hf O O O O O O Hf O O Hf O O O Hf O O O Hf O O O Hf O Hf O O O O O O O Hf Hf O Hf Hf O O O O O O O O O O O Nb O O O O O Y Y O O Nb Y O Nb Y O Nb", "tags": "000101010101000101100110101010011100000101101001111000110010110010111110122221212221221211212122211112212211221111111222222112211121212112212111111111111111111111111111", "positions_angstrom": [[4.192, 7.309, 6.486], [10.113, 2.678, 7.162], [5.676, 0.878, 5.364], [4.68, 4.582, 12.146], [7.445, 2.252, 6.869], [2.554, 6.027, 14.511], [2.158, 2.069, 6.64], [3.054, 7.498, 13.987], [2.629, 6.923, 6.258], [2.803, 1.091, 12.322], [1.363, 6.406, 8.587], [2.431, 5.371, 10.839], [7.486, 5.762, 8.82], [6.693, 7.176, 8.707], [5.198, 10.013, 6.183], [7.944, 0.358, 9.931], [8.448, 8.192, 6.619], [7.757, 5.291, 10.349], [8.813, 7.648, 11.278], [10.499, 6.681, 6.219], [5.989, 3.708, 5.496], [3.917, 3.363, 9.989], [1.478, 7.793, 10.869], [3.377, 1.341, 7.436], [2.571, 10.04, 11.9], [1.363, 6.176, 6.959], [1.096, 2.013, 14.823], [5.959, 2.256, 6.246], [3.89, 8.182, 15.136], [1.162, 3.162, 7.322], [6.44, 9.789, 7.204], [6.358, 7.129, 12.884], [1.277, 6.304, 10.211], [8.489, 10.362, 11.376], [8.837, 1.728, 7.467], [5.156, 6.067, 6.127], [8.263, 9.516, 9.022], [6.666, 4.734, 7.866], [5.213, 7.354, 9.324], [8.899, 6.018, 11.341], [4.788, 8.552, 5.58], [6.867, 1.692, 12.858], [4.804, 5.868, 9.851], [4.737, 2.256, 7.346], [6.415, 0.77, 10.404], [1.644, 3.34, 8.878], [6.424, 5.077, 6.272], [9.019, 9.024, 12.112], [8.546, 8.773, 13.631], [4.39, 1.361, 12.128], [8.431, 5.357, 12.729], [8.926, 6.031, 8.137], [8.643, 1.626, 9.074], [3.774, 10.405, 6.852], [5.889, 0.712, 11.989], [5.365, 8.171, 12.213], [4.245, 7.67, 8.084], [7.83, 5.786, 5.772], [5.269, 8.34, 10.578], [1.404, 4.589, 6.636], [0.064, 9.502, 12.277], [1.515, 8.846, 12.085], [8.938, 6.659, 6.626], [8.978, 0.225, 6.854], [10.188, 1.214, 14.618], [2.813, 1.052, 8.933], [10.372, 5.68, 10.754], [2.602, 2.435, 9.81], [2.008, 2.032, 11.257], [3.957, 4.817, 10.75], [3.848, 7.643, 12.591], [8.029, 9.513, 7.412], [5.352, 6.703, 18.425], [9.669, 1.637, 24.209], [4.421, 9.47, 23.108], [0.922, 8.031, 24.633], [6.17, 1.635, 24.21], [9.393, 0.462, 20.389], [9.669, 6.886, 24.208], [2.236, 7.441, 19.968], [2.671, 8.353, 22.816], [7.919, 9.473, 23.112], [2.67, 6.883, 24.205], [4.732, 1.612, 20.196], [0.917, 5.59, 24.575], [0.92, 4.219, 23.107], [9.747, 5.422, 20.47], [7.915, 5.593, 24.582], [2.967, 0.738, 20.51], [9.939, 1.841, 18.759], [7.921, 2.785, 24.635], [0.846, 3.601, 14.473], [6.17, 3.105, 22.82], [8.863, 7.96, 16.354], [7.921, 8.034, 24.636], [4.419, 8.031, 24.634], [7.918, 4.223, 23.11], [0.994, 4.59, 20.947], [5.97, 5.409, 20.233], [6.265, 0.381, 20.383], [10.28, 6.923, 19.361], [2.67, 3.103, 22.815], [4.418, 2.782, 24.634], [4.198, 8.292, 19.458], [7.915, 0.344, 24.584], [9.658, 0.384, 22.625], [5.837, 9.408, 18.936], [4.571, 6.853, 20.789], [0.922, 2.781, 24.633], [2.665, 0.379, 22.623], [2.818, 5.624, 20.566], [7.844, 4.84, 20.938], [7.976, 5.449, 16.484], [6.259, 4.177, 16.535], [1.019, 9.6, 16.777], [8.343, 10.441, 16.123], [7.936, 9.683, 21.034], [0.92, 9.469, 23.107], [9.669, 8.358, 22.82], [6.165, 0.382, 22.624], [0.917, 0.34, 24.577], [4.42, 4.22, 23.107], [2.666, 5.629, 22.623], [7.897, 1.951, 20.67], [4.333, 9.693, 21.009], [6.17, 6.883, 24.209], [6.164, 5.632, 22.622], [8.116, 2.798, 18.805], [7.627, 0.598, 18.751], [1.321, 4.343, 16.877], [4.42, 0.34, 24.58], [4.457, 4.358, 20.985], [6.171, 8.356, 22.82], [10.093, 9.635, 18.853], [9.658, 5.633, 22.623], [7.667, 9.334, 17.704], [1.215, 8.142, 18.305], [9.67, 3.107, 22.82], [2.67, 1.634, 24.207], [0.968, 0.658, 18.106], [4.42, 5.589, 24.578], [3.084, 4.808, 18.761], [6.439, 4.142, 18.675], [0.898, 0.584, 20.672], [7.55, 2.608, 16.869], [1.594, 1.821, 16.388], [10.042, 6.199, 14.586], [2.528, 9.912, 19.011], [4.337, 3.387, 16.654], [1.642, 8.253, 13.629], [5.518, 5.94, 15.673], [2.755, 3.414, 17.614], [3.234, 7.867, 17.63], [7.91, 7.432, 18.636], [0.554, 6.721, 16.949], [9.242, 4.608, 18.686], [2.365, 2.044, 18.886], [7.771, 6.786, 14.516], [7.994, 1.694, 14.937], [6.255, 8.592, 16.403], [6.837, 3.714, 14.64], [0.962, 5.362, 15.275], [6.624, 3.991, 12.551], [5.768, 9.713, 12.617], [4.887, 7.404, 16.632], [10.102, 9.42, 15.139], [2.232, 1.407, 13.806], [9.095, 6.46, 17.616]]}, "structure_after_r2SCAN": {"cell_angstrom": [10.5, 10.5, 30.0], "elements": "Si O O O O O O Si O Si O O Si O Si Si O O O O O O O Si O Si Si Si O Si O O Si O Si O O O Si Si O O O O O O Si Si O O O O O O Si Si O O O O O Si Si O O O O Si O Si O Si O Hf Hf O Hf Hf Hf O O Hf Hf O O Hf Hf O Hf O O O O O O O Hf O Hf Hf O O O Hf O O O O O O Hf O O Hf O O O Hf O O O Hf O O O Hf O Hf O O O O O O O Hf Hf O Hf Hf O O O O O O O O O O O Nb O O O O O Y Y O O Nb Y O Nb Y O Nb", "tags": "000101010101000101100110101010011100000101101001111000110010110010111110122221212221221211212122211112212211221111111222222112211121212112212111111111111111111111111111", "positions_angstrom": [[4.192, 7.309, 6.486], [10.113, 2.678, 7.162], [5.676, 0.878, 5.364], [4.755, 4.569, 12.133], [7.445, 2.252, 6.869], [2.839, 6.16, 14.426], [2.158, 2.069, 6.64], [3.293, 7.644, 13.935], [2.629, 6.923, 6.258], [2.974, 1.123, 12.253], [1.363, 6.406, 8.587], [2.471, 5.313, 10.839], [7.486, 5.762, 8.82], [6.693, 7.176, 8.707], [5.198, 10.013, 6.183], [7.993, 0.358, 9.926], [8.448, 8.192, 6.619], [7.804, 5.336, 10.358], [8.942, 7.714, 11.207], [10.499, 6.681, 6.219], [5.989, 3.708, 5.496], [3.96, 3.372, 9.938], [1.672, 7.767, 10.844], [3.377, 1.341, 7.436], [2.783, 10.083, 11.774], [1.363, 6.176, 6.959], [1.414, 2.107, 14.763], [5.959, 2.256, 6.246], [4.212, 8.319, 15.022], [1.162, 3.162, 7.322], [6.44, 9.789, 7.204], [6.56, 7.243, 12.817], [1.359, 6.289, 10.209], [8.608, 10.41, 11.354], [8.837, 1.728, 7.467], [5.156, 6.067, 6.127], [8.263, 9.516, 9.022], [6.666, 4.734, 7.866], [5.213, 7.354, 9.324], [8.979, 6.083, 11.31], [4.788, 8.552, 5.58], [7.014, 1.78, 12.797], [4.819, 5.885, 9.867], [4.737, 2.256, 7.346], [6.484, 0.778, 10.382], [1.644, 3.34, 8.878], [6.424, 5.077, 6.272], [9.227, 9.081, 12.035], [8.865, 8.848, 13.583], [4.537, 1.457, 12.065], [8.562, 5.457, 12.722], [8.926, 6.031, 8.137], [8.643, 1.626, 9.074], [3.774, 10.405, 6.852], [6.018, 0.791, 11.97], [5.536, 8.256, 12.15], [4.245, 7.67, 8.084], [7.83, 5.786, 5.772], [5.369, 8.401, 10.521], [1.404, 4.589, 6.636], [0.276, 9.561, 12.079], [1.73, 8.892, 11.99], [8.938, 6.659, 6.626], [8.978, 0.225, 6.854], [10.505, 1.313, 14.591], [2.813, 1.052, 8.933], [10.442, 5.703, 10.743], [2.635, 2.454, 9.793], [2.092, 2.064, 11.261], [4.008, 4.796, 10.753], [4.023, 7.71, 12.507], [8.029, 9.513, 7.412], [5.788, 6.806, 18.231], [10.254, 1.836, 24.076], [5.006, 9.67, 22.975], [1.507, 8.23, 24.5], [6.754, 1.834, 24.077], [9.953, 0.59, 20.273], [10.254, 7.086, 24.075], [2.738, 7.556, 19.842], [3.256, 8.553, 22.683], [8.503, 9.672, 22.978], [3.255, 7.082, 24.072], [5.29, 1.756, 20.062], [1.501, 5.79, 24.442], [1.505, 4.419, 22.974], [10.306, 5.535, 20.338], [8.5, 5.792, 24.449], [3.524, 0.878, 20.373], [10.472, 1.943, 18.649], [8.506, 2.984, 24.502], [1.18, 3.676, 14.372], [6.755, 3.305, 22.687], [9.3, 8.101, 16.311], [8.506, 8.234, 24.503], [5.004, 8.231, 24.501], [8.503, 4.422, 22.977], [1.568, 4.753, 20.819], [6.55, 5.594, 20.099], [6.807, 0.518, 20.244], [10.74, 7.054, 19.232], [3.255, 3.302, 22.682], [5.002, 2.981, 24.501], [4.668, 8.447, 19.306], [8.5, 0.543, 24.451], [10.243, 0.583, 22.492], [6.294, 9.557, 18.732], [5.123, 7.028, 20.622], [1.507, 2.981, 24.5], [3.25, 0.578, 22.49], [3.385, 5.767, 20.433], [8.412, 4.984, 20.819], [8.325, 5.61, 16.406], [6.674, 4.285, 16.482], [1.459, 9.704, 16.645], [8.649, 10.521, 15.98], [8.486, 9.822, 20.899], [1.505, 9.669, 22.974], [10.253, 8.557, 22.687], [6.75, 0.582, 22.491], [1.501, 0.54, 24.444], [5.004, 4.42, 22.974], [3.251, 5.828, 22.49], [8.432, 2.067, 20.519], [4.899, 9.843, 20.864], [6.755, 7.083, 24.076], [6.749, 5.831, 22.489], [8.644, 2.897, 18.66], [8.144, 0.696, 18.601], [1.751, 4.463, 16.76], [5.005, 0.54, 24.446], [5.044, 4.543, 20.844], [6.756, 8.556, 22.688], [10.675, 9.744, 18.785], [10.242, 5.832, 22.49], [8.047, 9.415, 17.564], [1.675, 8.235, 18.18], [10.254, 3.307, 22.687], [3.255, 1.833, 24.074], [1.495, 0.744, 17.994], [5.004, 5.789, 24.445], [3.563, 4.915, 18.63], [6.968, 4.268, 18.59], [1.464, 0.684, 20.569], [8.012, 2.733, 16.76], [1.989, 1.944, 16.298], [10.318, 6.256, 14.525], [3.075, 10.032, 18.879], [4.773, 3.46, 16.56], [1.867, 8.411, 13.586], [5.848, 5.978, 15.511], [3.189, 3.529, 17.494], [3.663, 7.972, 17.498], [8.331, 7.512, 18.586], [0.958, 6.826, 16.827], [9.766, 4.723, 18.546], [2.882, 2.147, 18.766], [8.027, 6.941, 14.474], [8.297, 1.77, 14.817], [6.714, 8.565, 16.185], [7.151, 3.751, 14.599], [1.27, 5.443, 15.169], [6.736, 4.091, 12.565], [5.896, 9.794, 12.592], [5.267, 7.467, 16.465], [10.474, 9.534, 15.054], [2.49, 1.387, 13.768], [9.514, 6.572, 17.522]]}, "run_times": ["melt and quench of 2 cells with the learned potential PET-MAD, 64 runs (168 atoms): 2,430 to 6,181 s each on 4 vCPUs (AMD EPYC, Intel Xeon).", "r²SCAN relaxation, 128 runs (168 atoms): 105 to 1,023 s each on 16 vCPUs (AMD EPYC, Intel Xeon).", "HSE06 single point, 4 runs (168 atoms): 433 to 1,474 s each on 16 vCPUs (AMD EPYC, Intel Xeon)."]}